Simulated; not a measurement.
{"material": "amorphous Ni₅₇Zr₃₅Si₈", "family": "amorphous metals", "design": {"base": "Ni", "second": "Zr", "second_percent": 35, "third": "Si", "third_percent": 8, "fourth": null, "fourth_percent": 0}, "nominal_atomic_percent": {"Ni": 57.0, "Si": 8.0, "Zr": 35.0}, "method": "One cell of this glass, which learned potentials quenched from the melt and DFT then relaxed. One cell's values scatter about the glass's. So fast a quench leaves more disorder than a real glass has, and the composition may really crystallise or unmix. VASP then calculated the cells in r²SCAN at one k-point, without spin. A cell counts as relaxed if no force is over 0.15 eV/Å. For the moduli, our DFT code relaxed the atoms of this cell further, to a tolerance of 0.01 eV/Å, in r²SCAN at one k-point, at VASP's volume and with spin treated as in VASP. No atom moved by more than 0.03 Å. Our DFT code then relaxed the atoms again under each of six strains, at ±1%. A cell gives no moduli if an atom then moves by over 0.15 Å. One k-point is coarse for a metal, so a finer mesh could move the moduli either way. The moduli are Voigt's averages, an upper bound. Neighbours are counted within the mean of their solid-angle shells, and their means are over the atoms. The mean bond length is over all those pairs. The check against measurements used each kind of bond's median instead, and not this mean. The formation energy is from the elements' crystals and molecules, whose runs had their own cutoff and k-meshes, with no correction.", "check_against_measurements": {"summary": "Against measurements on amorphous metals, this method's mean error, and its root-mean-square error in a change, were: density 3% high and 9% (31 cases); Young's modulus 9% low and 17% (58 cases, and 2 with no value). Over amorphous materials of all sorts, they were 1% high and 2% for 50 bond lengths, and 1% high and 13% for 53 coordination numbers. No formation energy or thermal conductivity was compared. Magnetisations were compared almost only for alloys rich in Fe, Co and Ni. The spins start parallel, so a dilute alloy can keep a moment here and really be no ferromagnet, as Co₄₅Y₅₅ did, with 0.12 T. Moduli for which DFT relaxed the atoms under strain, as here, weren't compared with measurements. In those that were, a learned potential proposed how the atoms shift, which relaxes them less fully, and so gives stiffer values. So this record's method is probably further below measured moduli, on average, than that comparison shows.", "properties": {"density": {"bar": "missed, with an error in a change of 9%, against a bar of 5.5% and 80% for predicting no change", "least_change_taken_as_resolved": "10%"}, "Young's modulus": {"bar": "unchecked", "least_change_taken_as_resolved": "22%"}}}, "atoms_in_the_cell": {"Ni": 57, "Si": 8, "Zr": 35}, "density_g_per_cm3": 7.59, "youngs_modulus_gpa": 79.61, "mean_coordination": 11.48, "mean_bond_length_angstrom": 2.765, "formation_energy_ev_per_atom": -0.408, "bulk_modulus_gpa": 155.784, "shear_modulus_gpa": 28.134, "failures": [], "structure_from_the_learned_potential": {"cubic_cell_side_angstrom": 11.407, "positions_angstrom": {"Ni": [[6.242, 2.4, 7.226], [0.844, 11.35, 6.033], [4.292, 7.926, 10.989], [6.239, 4.895, 1.954], [4.645, 5.011, 3.865], [10.011, 11.056, 7.166], [3.826, 5.349, 10.312], [1.351, 1.042, 1.324], [10.551, 7.035, 8.86], [2.932, 8.858, 8.849], [6.305, 7.45, 6.294], [1.314, 2.766, 8.924], [4.151, 1.67, 6.554], [9.5, 4.955, 3.94], [9.905, 10.234, 3.042], [7.139, 4.637, 4.074], [7.981, 6.526, 2.809], [10.921, 3.679, 11.326], [5.207, 0.664, 2.388], [2.957, 11.073, 7.557], [5.547, 11.16, 6.702], [8.555, 2.661, 3.297], [11.103, 10.544, 0.803], [4.384, 3.266, 2.056], [0.418, 4.935, 9.459], [6.765, 9.148, 7.991], [3.753, 9.198, 3.412], [11.008, 3.387, 5.14], [3.722, 3.815, 5.839], [9.756, 7.895, 6.547], [7.47, 10.088, 10.19], [3.032, 1.484, 2.853], [5.447, 0.482, 11.092], [5.816, 10.165, 4.215], [0.452, 7.406, 5.53], [10.601, 6.356, 11.154], [9.131, 9.045, 8.663], [6.512, 2.328, 9.746], [8.725, 2.809, 10.63], [7.761, 8.914, 2.659], [5.267, 4.108, 8.731], [1.891, 9.329, 5.273], [4.692, 3.284, 11.054], [6.473, 7.143, 1.041], [8.652, 10.526, 0.948], [11.168, 8.764, 10.395], [2.177, 7.154, 7.275], [7.878, 3.882, 8.395], [3.97, 6.296, 5.89], [11.102, 3.444, 2.67], [6.601, 7.914, 10.154], [0.922, 1.55, 3.838], [0.502, 8.248, 1.193], [7.498, 0.844, 5.512], [3.384, 10.746, 1.576], [1.765, 5.233, 5.769], [0.365, 1.314, 10.598]], "Si": [[8.281, 6.428, 5.277], [0.208, 5.456, 4.183], [3.688, 1.409, 0.663], [10.842, 9.609, 5.241], [0.97, 0.501, 8.405], [9.502, 4.864, 9.775], [2.823, 8.456, 1.36], [7.773, 0.732, 10.977]], "Zr": [[1.97, 10.517, 10.809], [2.045, 3.455, 11.385], [7.608, 0.13, 3.035], [3.991, 5.873, 1.353], [4.202, 8.935, 6.287], [7.918, 9.482, 5.613], [5.616, 2.432, 4.372], [2.722, 4.736, 8.13], [4.808, 6.993, 8.59], [2.385, 7.127, 3.867], [8.052, 6.702, 8.173], [3.836, 1.751, 9.082], [5.981, 4.944, 6.382], [10.087, 10.992, 9.91], [10.133, 0.906, 4.818], [1.591, 2.339, 6.352], [3.448, 0.064, 4.789], [5.786, 7.368, 3.774], [2.324, 3.819, 3.514], [9.034, 4.695, 1.368], [6.687, 5.128, 10.628], [8.829, 8.079, 0.166], [6.71, 2.524, 1.217], [4.967, 10.17, 9.28], [0.538, 9.164, 7.779], [0.705, 5.709, 1.562], [10.262, 2.415, 8.373], [10.838, 5.366, 6.952], [1.78, 7.098, 10.265], [5.731, 9.614, 1.175], [10.192, 7.68, 3.362], [10.094, 1.498, 1.341], [1.131, 10.323, 2.939], [7.629, 0.44, 8.116], [8.456, 3.323, 5.905]]}}, "structure_relaxed_by_dft": {"cubic_cell_side_angstrom": 11.395, "positions_angstrom": {"Ni": [[6.254, 2.38, 7.273], [0.838, 11.301, 5.947], [3.863, 8.445, 10.901], [6.257, 4.826, 2.04], [4.615, 5.043, 3.834], [10.015, 11.2, 7.178], [3.717, 5.289, 10.329], [1.404, 1.048, 1.19], [10.453, 7.002, 8.896], [2.851, 8.928, 8.689], [6.219, 7.416, 6.376], [1.47, 2.551, 8.913], [4.148, 1.744, 6.524], [9.478, 4.926, 4.059], [9.969, 10.219, 3.016], [7.108, 4.608, 4.165], [7.985, 6.493, 3.01], [10.925, 3.776, 0.001], [5.202, 0.598, 2.363], [2.947, 11.146, 7.515], [5.577, 11.215, 6.658], [8.47, 2.623, 3.364], [11.135, 10.638, 0.771], [4.383, 3.251, 2.056], [0.374, 4.858, 9.362], [6.686, 9.12, 8.023], [3.787, 9.188, 3.31], [11.029, 3.378, 5.116], [3.686, 3.833, 5.745], [9.75, 7.905, 6.531], [7.418, 10.013, 10.223], [3.008, 1.382, 2.798], [5.526, 0.411, 11.175], [5.844, 10.157, 4.238], [0.473, 7.422, 5.47], [10.618, 6.314, 11.193], [9.096, 9.071, 8.586], [6.572, 2.272, 9.831], [8.919, 2.578, 10.561], [7.771, 8.882, 2.731], [5.289, 4.143, 8.802], [1.937, 9.342, 5.218], [4.718, 3.294, 11.084], [6.689, 6.999, 1.179], [8.769, 10.326, 0.956], [11.119, 8.78, 10.36], [2.119, 7.128, 7.282], [7.892, 3.852, 8.424], [3.955, 6.28, 5.93], [11.121, 3.579, 2.634], [6.305, 7.826, 10.353], [0.844, 1.582, 3.679], [0.254, 8.3, 1.224], [7.574, 0.87, 5.539], [3.47, 10.611, 1.29], [1.75, 5.216, 5.725], [0.145, 1.418, 10.58]], "Si": [[8.251, 6.433, 5.383], [0.233, 5.449, 4.096], [3.712, 1.405, 0.631], [10.858, 9.569, 5.163], [0.853, 0.431, 8.284], [9.459, 4.846, 9.808], [2.581, 8.367, 1.391], [7.811, 0.622, 11.145]], "Zr": [[1.914, 10.615, 10.63], [2.018, 3.423, 11.297], [7.603, 0.093, 2.961], [4.158, 6.037, 1.282], [4.199, 8.967, 6.271], [7.912, 9.478, 5.685], [5.67, 2.405, 4.383], [2.69, 4.663, 8.073], [4.702, 7.011, 8.648], [2.496, 7.088, 3.919], [7.992, 6.716, 8.21], [3.995, 1.796, 9.082], [5.932, 4.884, 6.43], [10.056, 10.985, 9.881], [10.131, 0.875, 4.759], [1.603, 2.28, 6.287], [3.548, 0.071, 4.757], [5.798, 7.395, 3.861], [2.361, 3.757, 3.477], [9.051, 4.752, 1.46], [6.742, 5.061, 10.664], [8.752, 7.999, 11.378], [6.729, 2.525, 1.244], [4.931, 10.232, 9.279], [0.411, 9.125, 7.741], [0.94, 5.819, 1.5], [10.352, 2.527, 8.333], [10.801, 5.462, 6.87], [1.724, 7.079, 10.111], [5.765, 9.44, 1.213], [10.168, 7.651, 3.322], [10.116, 1.553, 1.43], [1.193, 10.35, 2.917], [7.632, 0.467, 8.185], [8.463, 3.293, 5.953]]}}, "run_times": ["melt and quench on the learned potential PET-MAD-S 1.6, 6 runs (100 atoms): 6,919 to 8,693 s each on 4 vCPUs (AMD EPYC).", "tight r²SCAN relaxation in our DFT code, 6 runs (100 atoms): 33 to 129 s each on 16 vCPUs (AMD EPYC, Intel Xeon).", "r²SCAN relaxations in our DFT code at a strain of each sign, 17 runs (100 atoms): 52 to 262 s each on 16 vCPUs (AMD EPYC, Intel Xeon)."]}